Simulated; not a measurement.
{"formula": "Si", "space_group": "Fd-3m", "property": "sound speeds, the Debye temperature, and rough estimates of the thermal conductivity", "method": {"name": "Christoffel's equation for sound, starting from the crystal as relaxed in BEEF-vdW", "program": "VASP 6.6.1", "run_in": "BEEF-vdW", "by_quantity": ["Debye temperature, longitudinal speed of sound, transverse speed of sound: BEEF-vdW, from the elastic constants"], "in_general": "The elastic constants, from strained cells in the ground state's own method, give the speeds and the Debye temperature. Cahill's model gives the conductivity of a glass, and Slack's formula a rough one for the crystal, with no scattering calculated and the anharmonicity guessed from Poisson's ratio. In our test on 51 measured crystals, with r²SCAN's elastic constants, Slack's was typically off by a factor of 2.6, either way. The ground state's own program gives the stresses. Our own scripts fit the elastic constants to them, and apply the published formulas."}, "values": {"longitudinal_sound_speed_of_a_polycrystal_in_km/s": 8.8, "shear_sound_speed_of_a_polycrystal_in_km/s": 5.34, "Debye_mean_of_the_sound_speeds_in_km/s": 5.87, "highest_sound_speed_in_any_direction_in_km/s": 9.21, "lowest_sound_speed_in_any_direction_in_km/s": 4.68, "acoustic_impedance_of_a_polycrystal_in_MRayl": 20.2, "Debye_temperature_from_the_elastic_constants_in_K": 640, "least_lattice_thermal_conductivity_at_300_K_by_Cahill's_model_in_W/(m_K)": 1.14, "lattice_thermal_conductivity_at_300_K_by_Slack's_formula_in_W/(m_K)": 79.1}, "structure": {"origin_choice": 2, "cell": {"a": 5.46}, "sites": [["Si", "8a", 0.125, 0.125, 0.125]], "relaxed_in": "BEEF-vdW", "starting_structure": "a measured one from the Crystallography Open Database"}, "notes_on_the_results": {"notes": ["Sound, from the elastic constants by VASP's BEEF-vdW: in a polycrystal 8.80 km/s lengthwise and 5.34 in shear, from a bulk modulus of 90.5 GPa, a shear modulus of 65.2 GPa and a density of 2.29 g/cm³. Its acoustic impedance is 20.2 MRayl.", "The three waves' speeds in km/s are 8.29, 5.83 and 5.83 along a. Over all directions they range from 4.68 to 9.21.", "Debye temperature: 640 K, from a mean speed of 5.87 km/s, which is over the single crystal's directions and weights the slowest waves most.", "Cahill's model gives 1.14 W/(m K) at 300 K for the conductivity that its lattice would have as a glass, which is roughly the least that it could have.", "Slack's formula gives 79 W/(m K) at 300 K, for 2 atoms in the primitive cell and a Grüneisen parameter of 1.32, which is only guessed from Poisson's ratio, 0.21. No scattering of phonons was calculated."]}, "run_times": {"this_calculation": ["The learned potential PET-OMat, finite-difference Hessian to precondition DFT's relaxation, 2 runs (2 atoms): 8 to 9 s each on 4 vCPUs (AMD EPYC).", "VASP, BEEF-vdW relaxation in a fixed cell for the elastic constants, 2 runs (2 atoms, 11×11×11 k-mesh, 2 steps): 33 to 35 s each on 16 vCPUs (AMD EPYC).", "Together these used 19 vCPU-minutes."]}}